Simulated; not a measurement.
{"formula": "Ca3AsP", "space_group": "C2/c", "property": "relaxed structure and formation energy", "method": {"name": "r²SCAN+rVV10", "program": "dft"}, "notes": ["A learned potential took the relaxation's first steps, and DFT finished it. No distortion of lower symmetry was looked for, except any that an order of spins or orbitals brings, so the crystal may be unstable against one.", "The hull is built from a list of measured and predicted phases of these elements, in the same method. Most of those were relaxed by a learned potential and then loosely by DFT, which in a few left the potential's cell as it was.", "A label such as Ca1 counts that element's sites, in the structure's order.", "The formation energy is relative to fcc Ca, grey As and black P (measured enthalpies usually start from red P or else from white P, which lies higher).", "The gap in r²SCAN+rVV10 is typically 20 to 30% too narrow, by our tests."], "caution": "Some of these results are doubtful; see the notes after them.", "values": {"formation_energy_eV_per_atom": -1.25, "energy_above_hull_meV_per_atom": 107, "cohesive_energy_eV_per_atom": 3.9, "band_gap_eV": 1.54, "gap_is_direct": true, "least_direct_gap_eV": 1.54, "density_g_per_cm3": 2.61, "volume_Å3_per_atom": 28.79, "magnetic_order": "none", "dimensions_of_bonding": 3, "is_polar": false, "nearest_neighbours_Å": {"Ca–P": 2.8, "Ca–As": 2.87}, "neighbours": {"Ca1": "1 P at 2.80 Å and 3 As (1 at 2.87, 1 at 2.91 and 1 at 3.02 Å) [CaPAs₃, with angles of 94 to 138°]", "Ca2": "2 P at 2.83 and 2.86 Å and 2 As at 2.92 and 3.11 Å [CaP₂As₂, with angles of 94 to 147°]", "Ca3": "3 P (1 at 2.81, 1 at 2.95 and 1 at 3.02 Å) and 1 As at 2.94 Å [CaP₃As, with angles of 89 to 128°]", "As1": "6 Ca (2 at 2.91, 2 at 2.92 and 2 at 3.11 Å)", "As2": "6 Ca (2 at 2.87, 2 at 2.94 and 2 at 3.02 Å)", "P": "6 Ca at 2.80 to 3.02 Å"}, "shortest_distances_of_other_pairs_Å": {"Ca–Ca": 3.37}, "lowest_mixture_of_other_formulas": [{"formula": "Ca3As2", "space_group": "Pnma", "share_of_atoms": 0.5, "formation_energy_eV_per_atom": -1.382, "structure_is_from": "our own calculations"}, {"formula": "Ca3P2", "space_group": "C2/m", "share_of_atoms": 0.5, "formation_energy_eV_per_atom": -1.333, "structure_is_from": "OQMD"}], "energy_above_that_mixture_meV_per_atom": 107}, "structure": {"cell": {"a": 14.839, "b": 10.415, "c": 7.48, "beta": 94.96}, "sites": [["Ca", "8f", 0.0839, 0.1313, 0.1084], ["Ca", "8f", 0.1187, 0.4657, 0.9621], ["Ca", "8f", 0.181, 0.1611, 0.6348], ["As", "4e", 0, 0.3577, 0.25], ["As", "4e", 0, 0.8913, 0.25], ["P", "8f", 0.2466, 0.4108, 0.7067]], "relaxed_in": "r²SCAN+rVV10", "before_relaxation": {"source": "a calculated one from the Alexandria database", "space_group": "C2/c", "cell": {"a": 14.915, "b": 10.51, "c": 7.521, "beta": 94.86}, "sites": [["Ca", "8f", 0.0846, 0.1313, 0.1087], ["Ca", "8f", 0.1193, 0.4664, 0.962], ["Ca", "8f", 0.1815, 0.1616, 0.6358], ["As", "4e", 0, 0.3575, 0.25], ["As", "4e", 0, 0.8916, 0.25], ["P", "8f", 0.2465, 0.4109, 0.7059]]}}, "notes_on_the_results": {"notes": ["Through its 3 As and 1 P, Ca1 shares edges with 3 Ca, and corners with 14 Ca (Ca–As/P–Ca 76 to 171°). Through its 2 As and 2 P, Ca2 shares edges with 4 Ca, and corners with 12 Ca (Ca–As/P–Ca 76 to 160°). Through its 1 As and 3 P, Ca3 shares edges with 3 Ca, and corners with 14 Ca (Ca–As/P–Ca 86 to 168°).", "Another structure of this formula, one from Alexandria in space group P2_1/c, lies 71 meV per atom below the crystal. That structure has a formation energy of −1.322 eV per atom and 26.4 Å³ per atom, and is listed with 20 atoms in its primitive cell. On its own mesh of k-points, that structure's gap is 1.2 eV in r²SCAN+rVV10.", "No moments survive from a start with parallel spins.", "The band gap is direct, at Γ."], "on_the_method": {"known_error": "On compounds with a large volume per atom in our tests, it missed measured formation enthalpies by 0.06 eV per atom and volumes by 1.7% on average. Its competing phases and elements may have used any of our builds. Put on one zero, their energies agreed within 0.13 meV per atom in nine of ten, but about one magnetic run in fifty ended in another state."}}, "run_times": {"relaxation_and_ground_state": ["The learned potential PET-MAD, first guess at the structure, which DFT may not use (20 atoms): 11 s on 4 vCPUs (AMD EPYC).", "r²SCAN+rVV10 single point, 2 runs (20 atoms): 10 s (18 k-points, spin-polarised) and 11 s (64 k-points) on 16 vCPUs (AMD EPYC).", "r²SCAN+rVV10 relaxation (20 atoms, 18 k-points, 5 steps): 30 s on 16 vCPUs (Intel Xeon).", "r²SCAN+rVV10 single point with band energies, 2 runs (20 atoms, 24 k-points): 6 s (bands at 5 k-points) and 15 s (bands at 68 k-points) on 16 vCPUs.", "Together these used 20 vCPU-minutes."]}}